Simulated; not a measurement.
{"step": "CuCl* → Cu* + Cl*", "face": "θ-CuAl₂(101)", "about": "Part of a network of reactions for the thermal atomic layer deposition of CuAl2 on itself. The slab was cut from the crystal at rev-vdW-DF2's lattice (a = 6.044, c = 4.870 Å), and is 6.3 Å thick, with its lowest 42% of atoms held and Al and Cu outermost. In rev-vdW-DF2 its surface energy is 20% above that of the lowest face that was tried, (001), at chemical potentials midway between those of the film's equilibria with its two neighbouring solids. In rev-vdW-DF2's tests of this slab with Cl, CO and an adatom, a finer k-mesh than the energies' moved an energy of adsorption by up to 0.03 eV (2.5%), a wider cell (where the site was the same) by 0.01 eV (1.1%), and more held layers by 0.11 eV (10.4%), where the percentages are of those energies' mean size. By rev-vdW-DF2's static energies this ending would take up more Al even at the film's Al-poor limit, so a lone fragment here binds to a face that would probably be partly covered. The film is taken to be this form of the crystal, though it may grow in another, or be amorphous.", "method": "Plane-wave PAW DFT in our DFT code. rev-vdW-DF2 made the structures and vibrations, from starts that learned potentials proposed, and r²SCAN+rVV10, optB88-vdW and RPBE are single points on those structures. optB88-vdW is close kin to rev-vdW-DF2, so their agreement shows little, and RPBE has no dispersion, so it binds large fragments too weakly. A star marks what is adsorbed. Each fragment is alone in its cell on a clean face, where a film that grows is crowded and rough. Energies are electronic, with no zero-point energy unless they say so. The slab is Al48Cu24, with its lowest 30 atoms held, in a cell of 1.41 nm² by 22.5 Å, with a dipole correction. Its k-mesh is 2×2 shifted for structures and 3×3 shifted for energies, which are extrapolated from a Gaussian smearing of 0.2 eV. Each energy had a search for lower electronic states. rev-vdW-DF2's also tested for a magnet, and the other methods have spin only where it found one. Wavenumbers are with the slab held still, so by the reduced mass the stretch of a bond to one of its atoms is too low, by up to about half where that atom is much the lighter. Reactants and products are each at their lowest found, and apart, from runs that aren't among those timed here. For a metal complex that any cycle doses, a whole silane, H2, O2, O3 and N2O, that is only among the forms in which it lands from the gas. Free molecules and solids were relaxed in rev-vdW-DF2 too, in cells and meshes of their own, and each method has one cutoff for them and the slab. Atoms count as bonded within 1.22 times the sum of their covalent radii plus 0.1 Å, and hollows of different stacking aren't told apart.", "search": "The learned potential PET-MAD began 18 scans and 40 guesses with the bonds half made, and refined the lowest, which it also tried at 24 other places. Another learned potential climbed from 32 copies of the lowest tops. DFT tried 2 of the lowest paths, and a lower one may exist. Moves between sites and conformers are taken to be faster than the step. One calculator jumped between all these structures, which is the likely cause of any warning on its trajectory's energy.", "known_errors": ["Against 15 barriers of small molecules on Ru, Rh, Ir and NiAl, derived from measurements (three are those of functionals that match molecular beams, one of them RPBE), the mean absolute error was 0.41 eV (46% of the mean size) in rev-vdW-DF2, 0.50 (55%) in r²SCAN+rVV10, 0.35 (39%) in optB88-vdW and 0.16 (18%) in RPBE. On average rev-vdW-DF2 put the 7 from the gas 0.56 eV (77%) too low, the 5 splittings on the surface 0.29 eV (31%) too low and the 3 recombinations 0.28 eV (22%) too high. In rev-vdW-DF2, 29 differences between them of over 0.2 eV (0.87 on average) were 58% off, and 86% had the right sign. So rev-vdW-DF2 missed our pass mark (0.2 eV and 25%, with differences under 50% off and 85% right in sign). RPBE met it. Trends between faces are barely tested. No measured case had a halogen, a precursor or a large ligand, or was on Mo or a silicide.", "In all 26 whole reactions that were checked against tabulated enthalpies (of metal halides, carbonyls and RuO₄), all four methods put the way from the gaseous precursor to the film too far uphill, by a mean 1.6 to 1.9 eV a molecule (47% to 57% of the mean size). Their spread doesn't show this error, and how it's shared among the steps is unknown.", "A random 162 steps were searched again on PET-MAD alone, about three times as hard and from another seed. In rev-vdW-DF2 its top was over 0.1 eV lower (about 14% of a typical barrier) in 24, and that much higher in 11. Only 10 of the lower ones were converged saddles that lead to the products, and those were at most 0.5 eV lower.", "As a test of the program alone, VASP made r²SCAN+rVV10 single points on the same structures for 1099 steps of smaller fragments without spin. Its barriers differed from our DFT code's by a mean 0.004 eV (0.6% of their mean size), and by at most 0.03."], "outcome": "The top is a saddle that was converged on DFT's forces, with a negative curvature along its mode. DFT relaxations from its two sides gave the structures before and after it. Those could stop at 0.05 eV/Å, so either may be a shelf and no true minimum.", "top_above_the_reactants_eV": {"rev-vdW-DF2": 0.07, "r²SCAN+rVV10": 0.06, "optB88-vdW": 0.05, "RPBE": 0.07, "range": "0.02 eV, of values near zero (0.02 eV without RPBE)"}, "top_above_the_free_molecule_eV": {"rev-vdW-DF2": -3.41, "r²SCAN+rVV10": -3.95, "optB88-vdW": -3.39, "RPBE": -2.73, "range": "1.22 eV, 36% of their mean size (0.56 eV without RPBE)", "signs": "agree"}, "reaction_energy_eV": {"rev-vdW-DF2": -0.16, "r²SCAN+rVV10": -0.19, "optB88-vdW": -0.17, "RPBE": -0.19, "range": "0.03 eV, 17% of their mean size (0.03 eV without RPBE)", "signs": "agree"}, "rates": {"about": "By transition-state theory, at kT/h over the highest in free energy of the top and the two sides, with no tunnelling, diffusion or count of equivalent paths. Where two fragments meet, a constant is per site, and is to be multiplied by both coverages. The adsorbate's atoms vibrate harmonically on a rigid slab, with imaginary modes and those under 50 cm⁻¹ raised to that, which understates the entropy of what is loosely bound.", "°C": [200, 300, 400], "forward": {"rev-vdW-DF2_zero_point_change_to_the_top_eV": -0.01, "rev-vdW-DF2_prefactor_over_the_top_at_300_°C_per_s": "2.4e+12", "log10_rate_constant_per_s": {"rev-vdW-DF2": [11.7, 11.8, 11.9], "r²SCAN+rVV10": [11.8, 11.9, 12.0], "optB88-vdW": [11.8, 11.9, 12.0], "RPBE": [11.7, 11.8, 11.9], "range": [0.1, 0.1, 0.1], "range_without_RPBE": [0.1, 0.1, 0.1]}}, "backward": {"rev-vdW-DF2_zero_point_change_to_the_top_eV": -0.01, "rev-vdW-DF2_prefactor_over_the_top_at_300_°C_per_s": "2.4e+12", "log10_rate_constant_per_s": {"rev-vdW-DF2": [10.0, 10.4, 10.7], "r²SCAN+rVV10": [9.7, 10.2, 10.5], "optB88-vdW": [10.0, 10.5, 10.8], "RPBE": [9.7, 10.2, 10.5], "range": [0.3, 0.3, 0.3], "range_without_RPBE": [0.3, 0.3, 0.3]}}, "from_the_gas": {"about": "Of an ideal gas that is trapped at every collision, and then either leaves or takes this step, on 15 sites a nm².", "collisions_per_site_and_s_at_10_Pa": [8100.0, 7400.0, 6800.0], "log10_chance_per_collision": {"rev-vdW-DF2": [0.0, 0.0, 0.0], "r²SCAN+rVV10": [0.0, 0.0, 0.0], "optB88-vdW": [0.0, 0.0, 0.0], "RPBE": [0.0, 0.0, 0.0], "range": [0.0, 0.0, 0.0], "range_without_RPBE": [0.0, 0.0, 0.0]}}}, "in_rev-vdW-DF2": {"apart": {"CuCl*": "Cu to 5 Al and 1 Cu; Cl to 1 Al", "Cu*": "Cu to 5 Al and 1 Cu", "Cl*": "Cl to 1 Al and 1 Cu"}, "along_the_path": {"before": {"eV_against_the_top_on_the_structures_mesh": -0.07, "parting_Cu1–Cl2_Å": 2.36, "bonded": "Cu to 5 Al and 1 Cu; Cl to 1 Al"}, "top": {"eV_against_the_top_on_the_structures_mesh": 0.0, "parting_Cu1–Cl2_Å": 2.84, "bonded": "Cu to 5 Al and 1 Cu; Cl to 1 Al"}, "after": {"eV_against_the_top_on_the_structures_mesh": -0.11, "parting_Cu1–Cl2_Å": 3.74, "bonded": "Cu to 5 Al and 1 Cu; Cl to 1 Al and 1 Cu"}}, "at_the_top": {"bonds_to_the_slab_Å": {"Cu1–Al(s)": [2.37, 2.55, 2.6, 2.6, 2.67], "Cu1–Cu(s)": [2.52], "Cl2–Al(s)": [2.23]}, "bader_charge_e": -1.63, "bader_charges_e": {"Cu1": -0.88, "Cl2": -0.75}, "work_function_eV": {"clean": 4.6, "with_it": 4.7}, "d_band_centre_of_the_bonded_atoms_when_clean_eV": -3.3, "largest_move_of_a_slab_atom_Å": 0.22, "wavenumbers_cm-1": "53i 73 100 121 161 260", "structure_Å": "Cu1 0.00 0.00 0.26; Cl2 -1.15 -2.05 1.86; Al(s) 0.37 0.44 -2.04; Al(s) 1.45 -2.00 -0.75; Al(s) -1.70 1.80 -0.53; Cu(s) 2.45 0.29 -0.25; Al(s) -2.14 -1.44 -0.05; Al(s) 1.02 2.33 0.06"}}, "doubts": ["Some of these results are doubtful; see the notes after them."], "notes_on_the_results": {"doubts": ["On PET-MAD the molecule broke as it landed in 21 of 40 tries, so it probably also has a faster way to split than this one."]}, "run_times": ["a search for a fragment's poses with the learned potential PET-MAD (74 atoms): 239 s on 16 vCPUs (AMD EPYC).", "a search for a step's saddles with the learned potential PET-MAD (74 atoms): 325 s on 16 vCPUs (Intel Xeon).", "rev-vdW-DF2 search for a saddle and its ends in our DFT code, with the learned potential PET-MAD choosing the steps (74 atoms): 505 s on 16 vCPUs (Intel Xeon).", "rev-vdW-DF2 relaxation of a slab in our DFT code (72 atoms): 53 s on 16 vCPUs (Intel Xeon).", "rev-vdW-DF2 single point on a slab in our DFT code, with a search for lower electronic states, 3 runs (72 to 74 atoms): 18 to 276 s each on 16 vCPUs (AMD EPYC, Intel Xeon).", "r²SCAN+rVV10 single point on a slab in our DFT code, with a search for lower electronic states, 2 runs (72 to 74 atoms): 113 to 152 s each on 16 vCPUs (AMD EPYC, Intel Xeon).", "optB88-vdW single point on a slab in our DFT code, with a search for lower electronic states, 2 runs (72 to 74 atoms): 28 to 59 s each on 16 vCPUs (AMD EPYC).", "RPBE single point on a slab in our DFT code, with a search for lower electronic states, 2 runs (72 to 74 atoms): 21 to 32 s each on 16 vCPUs (AMD EPYC).", "searches for saddles and their ends with a learned potential, and not DFT (74 atoms): 22 s on one shared H100.", "rev-vdW-DF2 force constants of an adsorbate by finite differences in our DFT code (74 atoms): 123 s on 16 vCPUs (AMD EPYC)."]}